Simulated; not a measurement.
{"formula": "Sr3Bi2O", "space_group": "Cmcm", "property": "plasma frequency and Fermi velocity", "method": {"name": "r²SCAN+rVV10", "program": "The DFT code and BoltzTraP2 26.3.1", "known_error": "In our tests on 28 metals, its plasma frequencies missed the measured ones by 13% in the median and were mostly too high, most of all in the magnets Fe and FeSn, at 1.7 and 2.6 times the measured."}, "notes": ["BoltzTraP2 interpolated the bands from 704 irreducible k-points. The sums over the Fermi surface are at 300 K, without spin–orbit coupling. The plasma frequency is Drude's, unscreened. All electrons are taken to have one mean free path λ, which isn't calculated. Correlations that make electrons heavier are left out."], "caution": "Some of these results are doubtful; see the notes after them.", "structure": {"cell": {"a": 3.886, "b": 25.667, "c": 7.347}, "sites": [["Sr", "4c", 0, 0.2049, 0.25], ["Sr", "8f", 0, 0.4056, 0.5003], ["Bi", "4c", 0, 0.002, 0.25], ["Bi", "4c", 0, 0.8188, 0.25], ["O", "4c", 0, 0.649, 0.25]], "relaxed_in": "r²SCAN+rVV10", "starting_structure": "a calculated one from the Alexandria database"}, "values": {"plasma_frequency_eV": 4.33, "rms_fermi_velocity_1e5_m_per_s": 12.1, "resistivity_times_mean_free_path_1e-16_ohm_m2": 31.9, "lowest_plasma_frequency_eV": 0.12, "highest_plasma_frequency_eV": 6.04, "resistivity_times_mean_free_path_along_best_axis_1e-16_ohm_m2": 15.7, "resistivity_times_mean_free_path_along_worst_axis_1e-16_ohm_m2": null}, "ground_state": {"method": "r²SCAN+rVV10", "program": "dft", "energy_above_hull_meV_per_atom": 42, "magnetic_order": "none"}, "notes_on_the_results": {"notes": ["The plasma frequency is 6.04 eV along a, 4.45 along c and 0.12 along b, with a root mean square of 4.33. On their own k-mesh, these sums have 0.15 states per eV and atom at the Fermi level.", "The resistivity times λ is 15.7 × 10⁻¹⁶ Ω m² along a, 32.7 along c and 37000 along b, with a harmonic mean of 31.9. A product of over 999 isn't given as a value, since it is only rough, and the k-mesh's noise can make it far too low.", "A plasma frequency under 0.2 eV may be mostly the k-mesh's noise.", "The remaining notes are on the crystal's structure and ground state.", "Spin–orbit coupling takes the ground state's density of states at the Fermi level from 0.15 to 0.18 per eV per atom."]}, "run_times": {"this_property": ["r²SCAN+rVV10 single point with band energies, 7 runs (12 atoms, 120 k-points): from 11 s (bands at 62 k-points) to 38 s (bands at 704 k-points) on 16 vCPUs (AMD EPYC), summing to 2.8 min.", "BoltzTraP2, band interpolation and Boltzmann transport, 4 runs (12 atoms, 5 bands): from 5 s (62 irreducible k-points) to 7 s (704 irreducible k-points) on 4 vCPUs (AMD EPYC), summing to 23 s.", "Together these used 46 vCPU-minutes."]}}